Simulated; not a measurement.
{"formula": "Na6BaBr8", "space_group": "Fm-3m", "property": "band gap", "method": {"name": "HSE06, without phonons or spin–orbit coupling, but for the values that name the coupling", "program": "dft"}, "notes": ["The change that spin–orbit coupling makes to the gap is from HSE06 made self-consistent with it."], "structure": {"cell": {"a": 11.992}, "sites": [["Na", "24d", 0, 0.25, 0.25], ["Ba", "4a", 0, 0, 0], ["Br", "8c", 0.25, 0.25, 0.25], ["Br", "24e", 0.2613, 0, 0]], "relaxed_in": "r²SCAN+rVV10", "starting_structure": "a calculated one from the Alexandria database"}, "values": {"band_gap_eV": 5.32, "gap_type": "direct", "valence_top_at": "Γ", "conduction_bottom_at": "Γ", "least_direct_gap_eV": 5.32, "band_gap_with_spin_orbit_eV": 5.14, "least_direct_gap_with_spin_orbit_eV": 5.14}, "ground_state": {"method": "r²SCAN+rVV10", "program": "dft", "energy_above_hull_meV_per_atom": 66, "band_gap_eV": 4.8, "magnetic_order": "none"}, "notes_on_the_results": {"on_the_method": {"known_error": "In our tests on ten ionic halides to which it gave 4 to 6 eV, HSE06 was 1.1 to 2.6 eV narrower than the measured band gap."}}, "run_times": {"this_property": ["HSE06 single point with band energies (15 atoms, 16 k-points, bands at 2 k-points): 15 s on 16 vCPUs (AMD EPYC).", "r²SCAN+SOC single point with band energies (15 atoms, 16 k-points, with a search for the band edges over many further k-points): 9 s on 16 vCPUs (Intel Xeon).", "HSE06+SOC single point (15 atoms, 16 k-points): 68 s on 16 vCPUs (Intel Xeon).", "r²SCAN single point, 2 runs (15 atoms): 7 s (3×3×3 k-mesh) and 14 s (5×5×5 k-mesh) on 4 vCPUs (Intel Xeon).", "r²SCAN single point with band energies, 2 runs (15 atoms, 3×3×3 k-mesh): 10 s (bands at 2 k-points) and 23 s (bands at 22 k-points) on 4 vCPUs (Intel Xeon).", "Together these used 28 vCPU-minutes."]}}